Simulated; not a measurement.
{"formula": "Sr2PdZn3", "space_group": "Fmmm", "property": "optical response and colour of a metal", "method": {"name": "r²SCAN", "program": "dft", "known_error": "In our tests on 21 metals, its reflectance near 633 nm missed the measured one by 4 percentage points in the median, but by 19 to 28 in copper, TiN and AuAl₂, and in an earlier test by 38 in VN."}, "notes": ["The spectrum is that of independent particles, without local fields or spin–orbit coupling. The free electrons' damping isn't calculated, but taken as 0.1 eV. The transitions between bands are smeared by 0.1 eV, and their lifetimes, which would smooth peaks and dips, are left out.", "The lowest plasmon is taken as the first energy at which ε₁ rises through zero with an ε₂ under 2, or under 5 if that zero is sharp. The strongest peak of energy loss can lie far higher."], "values": {"unscreened_plasma_energy_of_free_electrons_eV": 4.7, "least_unscreened_plasma_energy_over_polarisations_eV": 3.69, "polarisation_of_plasmon_and_onset": "along c", "lowest_plasmon_eV": 6.78, "interband_onset_eV": null, "reflectance_percent": {"450 nm": 64, "550 nm": 65, "633 nm": 64, "650 nm": 64}, "permittivity_at_633_nm": {"ε1": -12, "ε2": 9.0}, "interband_ε2": {"0.5 eV": 96, "0.75 eV": 32, "1 eV": 14, "1.25 eV": 17, "1.5 eV": 21, "2 eV": 8.2, "3 eV": 4.8, "5 eV": 2.7}, "plasmonic_quality_−ε1/ε2_at_633_nm": 1.3, "colour_CIELAB": {"L*": 85, "a*": -2, "b*": 2, "C*": 3}, "sunlight_absorbed_by_an_opaque_piece_percent": 30, "daylight_through_a_10_nm_film_percent": 39, "width_of_hyperbolic_range_eV": 0.0, "absorption_of_a_small_sphere_in_water_um2_per_um3": {"400 to 700 nm": 30, "700 to 1350 nm": 8.1}, "mean_interband_ε2_from_800_to_2500_nm": 29}, "structure": {"cell": {"a": 8.545, "b": 8.915, "c": 15.425}, "sites": [["Sr", "8f", 0.25, 0.25, 0.25], ["Sr", "8g", 0.2448, 0, 0], ["Pd", "8i", 0, 0, 0.1664], ["Zn", "8i", 0, 0, 0.3315], ["Zn", "16m", 0, 0.248, 0.0838]], "relaxed_in": "r²SCAN", "starting_structure": "a calculated one from the Alexandria database"}, "ground_state": {"method": "r²SCAN", "program": "dft", "energy_above_hull_meV_per_atom": 16, "magnetic_order": "none"}, "notes_on_the_results": {"notes": ["A reflectance is a flat surface's at normal incidence, and the colour is that of its mirror reflection in daylight. They and ε are means over polarisations. The film is free-standing, and the sunlight is AM1.5G. The sphere is far smaller than the wavelength, and a value for a range is a mean over photon energy.", "The crystal is so anisotropic that the film is calculated from the whole tensor of ε, and not from its mean. The film's value is the daylight that passes through flat grains which are much wider than the wavelength, averaged over all their orientations, for unpolarised light that falls face on. A single crystal 10 nm thick would pass 35 to 43%, depending on its orientation. A film whose grains are far smaller than its thickness would pass 40%, by Bruggeman's effective medium. We haven't tested either model of the grains against a measured film, and grains of a size between them can give a value outside both.", "The free electrons' plasma energy is 4.70 eV (3.7 along a, 5.0 along b and 5.2 along c). The plasmon is given for light polarised along c, where the crystal conducts best. With the transitions between bands, the lowest plasmon lies at 6.78 eV, where that polarisation's ε₁ rises through zero and ε₂, with the free electrons' part, is 1.7. By axis, the lowest plasmons are: none under 8 eV (a zero at 1.82 eV is too damped) along a, 6.92 eV along b and 6.78 eV along c.", "Up to 8 eV, the mean ε₂ of the transitions between bands has a local peak of 22 at 1.4 eV. For light polarised along c, the ε₂ of the transitions between bands is already over 1 at 0.3 eV, the lowest energy that is looked at, so no onset is given. A clear window, in which it stays under 1 just above the plasmon, is looked for only where the plasmon lies under 5 eV.", "At 633 nm, by axis, ε is 1.5 + 6.3i along a, −18 + 10i along b and −19 + 10i along c. Depending on the polarisation, it reflects 30% along a, 81% along b and 81% along c, a contrast of 51 points.", "Between 0.5 and 5 eV, a small sphere of it in water absorbs with its most prominent peak at 4.96 eV, where its cross-section for each volume is 107 μm² per μm³ and ε is −1.7 + 3.1i for the polarisation that absorbs most. The sphere's plasmon needs ε₁ near −3.5 and a small ε₂.", "From 6.12 eV to 7.48 eV, ε₁ is negative for one polarisation and positive for another, and that is the widest of several such stretches. But to count as hyperbolic it has to be larger in size than ε₂ in both, and no such range is 0.05 eV wide. Within that stretch it comes nearest at 6.44 eV, where ε is 0.68 + 3.0i along a, −0.47 + 2.0i along b and −0.40 + 1.9i along c.", "The remaining notes are on the crystal's structure and ground state.", "Another structure of this formula, one from Alexandria in space group Pmm2, lies 6 meV per atom below the crystal."]}, "run_times": {"this_property": ["r²SCAN single point with independent-particle optics (12 atoms, 200 k-points, 100-point k-mesh for the optics, 188 bands, k·p interpolation between the k-points): 3.6 min on 4 vCPUs (Intel Xeon)."]}}